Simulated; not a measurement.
{"material": "amorphous SiO₂/largely crystalline HfO₂ with an oxide layer of 50% Mg and 50% Rb", "family": "dipole layers between amorphous silica and largely crystalline hafnia", "design": {"dopant": "Rb", "codopant": "Mg", "share": 50}, "added_cations_1e14_per_cm2": {"Mg": 3.63, "Rb": 3.63}, "method": "Learned potentials made this structure. NEP89 quenched the two films, and PET-MAD relaxed them, and then, with every mass set to 25 u, melted the middle of the stack at 5000 K, held it at 3200 K for 4.5 ps, cooled it to 1400 K in 9 ps and then to 100 K, and relaxed it. r²SCAN at 500 eV (PAW, Γ point, dipole correction) then relaxed it for up to 12 steps, towards 0.12 eV/Å. Atoms tagged 0 stayed where the potentials put them, and those tagged 2 moved as one body. The undoped stacks' and crystalline oxides' values were calculated beforehand in the DFT code, with the same PAW files. A threshold shift is the vacuum step of a blank, which is the same stack with a layer of HfO₂, less this stack's.", "check_against_measurements": "This method missed its check: for six elements, differences between mean shifts were 0.32 V off, where 0.25 was allowed and predicting no change gives 0.44. That supports a large change's direction, and not its size. The other quantities are unchecked. No measured shift was compared for Rb.", "limits": "There is no silicon channel, gate metal or fixed charge, and the layer was put at the interface by hand. The potentials have no explicit long-range electrostatics. PET-MAD's energies favour large dipoles more than r²SCAN's do, so it probably exaggerates differences between layers. The slab's free faces can set its gap. The melt's height is fixed by an assumed volume for each oxide, which the added thickness mostly repeats.", "note": "This is one small glass. Its step scatters from glass to glass by 0.6 to 1.2 V, depending on the layer, so only the mean of many is a prediction. A state's shares are as the DFT code divides it among the atoms, and another division would give other shares.", "zero_of_the_shifts": "The blank only adds HfO₂ to HfO₂, which should shift nothing, yet its vacuum step lies 0.26 ± 0.05 V from that of the stack with no layer, for an unknown cause. So the zero of these shifts is unsure by about that much, and those from the blank were mostly more negative than the measured ones.", "threshold_shift_of_all_cells_V": {"mean": -1.329, "standard_error": 0.092, "cells": 126, "mean_from_the_stack_with_no_layer": -1.071}, "r2SCAN": {"vacuum_step_hafnia_less_silica_eV": -1.655, "slab_gap_eV": 3.897, "highest_filled_state_shares": {"O": 0.92, "Si": 0.04, "Hf": 0.0, "Mg": 0.0, "Rb": 0.03}, "lowest_empty_state_shares": {"O": 0.4, "Si": 0.0, "Hf": 0.6, "Mg": 0.0, "Rb": 0.0}, "threshold_shift_V": 0.233, "largest_force_left_eV_per_angstrom": 0.095, "dopants": {"Mg": {"effective_coordination_number": 3.77, "oxygen_bond_angstrom": 1.962, "share_of_its_oxygens_on_Si": 0.58, "share_of_its_oxygens_on_Hf": 0.42}, "Rb": {"effective_coordination_number": 4.92, "oxygen_bond_angstrom": 2.895, "share_of_its_oxygens_on_Si": 0.81, "share_of_its_oxygens_on_Hf": 0.29}}, "Si_O_Si_bridges": 42, "oxygens_on_one_Si": 12, "O_O_bonds": 0}, "structure_from_the_learned_potentials": {"cell_angstrom": [10.5, 10.5, 29.0], "elements": "O O Si O O O O O O Si Si O Si Si Si O O O Si O O O Si O O O Si Si O O Si O O O Si O Si O O Si O O O O O Si O Si O Si Si O O Si Si Si O O O O O Si O O O O Si Si O O O O Hf Hf O Hf O O Hf O Hf O O Hf Hf O Hf O Hf O O O O O O Hf O O O O O Hf O Hf O O Hf Hf O O Hf O O O O O O O O O Hf O O O O Hf O O Hf Hf Hf O O Hf O Hf Hf O O O O O Hf O O O O Mg O Rb Mg Rb Rb Mg Mg Rb O O", "tags": "10000100011111010100010000011110100100011101110110011100100100010010101011121212111122212122221111112211112121212221212212112212111122222222112211111111111111", "positions_angstrom": [[5.017, 4.307, 10.209], [2.27, 1.735, 8.493], [4.449, 5.534, 6.296], [8.019, 7.15, 5.303], [8.524, 3.012, 6.527], [0.139, 1.862, 10.18], [5.318, 6.712, 5.555], [0.569, 9.319, 8.743], [6.514, 10.289, 7.793], [4.285, 9.622, 10.062], [0.957, 5.942, 12.627], [5.636, 8.703, 9.672], [1.827, 9.548, 16.76], [1.741, 2.245, 9.953], [6.81, 8.898, 8.611], [0.469, 10.388, 17.252], [5.598, 1.404, 5.93], [8.318, 9.046, 9.269], [6.651, 0.181, 6.195], [6.735, 7.722, 7.501], [9.37, 0.597, 7.947], [2.272, 6.946, 12.636], [8.494, 4.187, 7.64], [1.124, 5.967, 8.418], [9.398, 8.479, 6.994], [2.342, 7.92, 7.272], [1.857, 1.486, 6.905], [9.361, 2.823, 10.123], [3.614, 8.602, 11.136], [10.25, 6.444, 13.458], [7.623, 2.936, 11.815], [7.057, 4.287, 8.34], [4.333, 8.662, 13.735], [2.818, 5.676, 6.201], [5.484, 4.293, 8.685], [3.117, 3.116, 15.085], [4.62, 2.615, 6.428], [8.17, 0.663, 5.758], [8.886, 5.684, 7.224], [3.427, 7.084, 11.533], [4.884, 0.406, 10.752], [7.122, 1.936, 12.937], [1.88, 10.378, 6.673], [4.203, 3.731, 12.673], [7.797, 2.252, 10.293], [1.65, 5.419, 9.844], [4.791, 5.529, 7.891], [3.132, 4.233, 13.955], [4.825, 6.276, 12.089], [1.972, 9.331, 7.907], [1.638, 6.504, 6.952], [9.198, 3.496, 11.676], [6.728, 4.328, 12.02], [5.173, 4.699, 11.75], [9.27, 1.555, 6.623], [6.573, 7.714, 5.881], [0.597, 5.692, 11.039], [0.367, 1.914, 6.346], [4.869, 4.063, 5.696], [3.823, 5.484, 14.712], [4.868, 2.918, 8.029], [9.285, 6.987, 6.341], [3.149, 9.836, 8.899], [4.841, 2.975, 17.679], [9.59, 3.572, 8.668], [6.321, 9.27, 5.408], [4.043, 9.913, 14.667], [9.541, 9.507, 8.25], [1.921, 3.852, 9.786], [3.066, 2.214, 6.108], [3.018, 6.217, 10.222], [0.346, 6.641, 5.95], [5.082, 4.421, 19.433], [10.009, 1.624, 18.09], [1.533, 2.155, 18.373], [3.19, 0.716, 22.16], [5.03, 9.813, 15.938], [8.44, 9.807, 21.681], [4.682, 9.331, 19.634], [6.689, 7.402, 23.694], [6.472, 10.005, 17.292], [6.823, 1.124, 16.111], [9.945, 3.223, 19.422], [6.617, 6.794, 17.478], [10.19, 5.963, 22.171], [3.186, 4.589, 23.645], [8.443, 3.298, 23.267], [6.716, 9.448, 19.98], [4.941, 8.55, 23.265], [2.807, 8.386, 19.793], [1.441, 7.079, 21.879], [4.938, 1.834, 21.874], [4.94, 7.081, 21.876], [3.188, 9.84, 23.628], [8.14, 5.41, 17.682], [8.629, 9.43, 19.483], [2.436, 9.869, 15.28], [6.688, 5.787, 20.032], [7.904, 8.479, 17.776], [10.203, 0.464, 19.982], [10.188, 7.401, 23.694], [3.19, 5.962, 22.171], [2.839, 10.233, 17.862], [1.454, 3.944, 19.608], [5.311, 8.29, 18.087], [3.412, 3.18, 19.793], [6.689, 5.966, 22.168], [3.549, 1.674, 18.429], [10.194, 2.149, 23.688], [3.202, 0.48, 20.127], [8.44, 8.553, 23.266], [5.05, 5.503, 17.782], [8.445, 4.558, 21.688], [1.444, 1.833, 21.869], [1.435, 9.805, 21.681], [8.23, 0.538, 18.308], [6.692, 9.845, 23.637], [10.352, 5.757, 20.023], [4.945, 9.806, 21.682], [10.195, 4.591, 23.645], [1.444, 9.924, 19.529], [3.19, 2.146, 23.694], [6.916, 3.37, 19.14], [1.542, 5.149, 18.097], [4.936, 4.555, 21.689], [4.939, 3.298, 23.269], [9.063, 2.752, 16.801], [6.69, 4.592, 23.639], [1.532, 6.91, 19.118], [7.068, 2.834, 17.08], [8.487, 4.718, 19.504], [3.01, 5.737, 20.074], [8.438, 7.082, 21.877], [10.192, 0.714, 22.161], [6.69, 2.152, 23.69], [1.44, 8.549, 23.266], [6.69, 0.716, 22.162], [3.192, 7.399, 23.697], [10.189, 9.843, 23.636], [8.441, 1.833, 21.874], [0.057, 8.415, 19.506], [5.263, 0.495, 18.569], [1.443, 3.298, 23.267], [1.44, 4.554, 21.686], [6.243, 3.654, 15.516], [6.402, 6.958, 15.597], [1.639, 8.01, 17.272], [4.86, 7.037, 14.464], [2.398, 1.717, 11.281], [0.85, 1.672, 13.686], [4.462, 4.3, 16.219], [0.279, 5.862, 15.953], [6.88, 9.601, 12.251], [4.079, 1.514, 12.053], [5.924, 1.925, 14.513], [8.064, 5.29, 14.233], [4.378, 0.808, 13.865], [1.677, 4.539, 13.268]]}, "structure_after_r2SCAN": {"cell_angstrom": [10.5, 10.5, 29.0], "elements": "O O Si O O O O O O Si Si O Si Si Si O O O Si O O O Si O O O Si Si O O Si O O O Si O Si O O Si O O O O O Si O Si O Si Si O O Si Si Si O O O O O Si O O O O Si Si O O O O Hf Hf O Hf O O Hf O Hf O O Hf Hf O Hf O Hf O O O O O O Hf O O O O O Hf O Hf O O Hf Hf O O Hf O O O O O O O O O Hf O O O O Hf O O Hf Hf Hf O O Hf O Hf Hf O O O O O Hf O O O O Mg O Rb Mg Rb Rb Mg Mg Rb O O", "tags": "10000100011111010100010000011110100100011101110110011100100100010010101011121212111122212122221111112211112121212221212212112212111122222222112211111111111111", "positions_angstrom": [[5.043, 4.272, 10.214], [2.27, 1.735, 8.493], [4.449, 5.534, 6.296], [8.019, 7.15, 5.303], [8.524, 3.012, 6.527], [0.247, 1.908, 10.2], [5.318, 6.712, 5.555], [0.569, 9.319, 8.743], [6.514, 10.289, 7.793], [4.315, 9.69, 10.04], [1.267, 5.959, 12.734], [5.632, 8.715, 9.665], [2.282, 9.934, 16.702], [1.836, 2.32, 9.951], [6.81, 8.898, 8.611], [0.91, 10.778, 17.084], [5.598, 1.404, 5.93], [8.319, 9.048, 9.266], [6.651, 0.181, 6.195], [6.735, 7.722, 7.501], [9.37, 0.597, 7.947], [2.558, 6.969, 12.646], [8.494, 4.187, 7.64], [1.124, 5.967, 8.418], [9.398, 8.479, 6.994], [2.342, 7.92, 7.272], [1.857, 1.486, 6.905], [9.472, 2.861, 10.132], [3.645, 8.734, 11.167], [10.613, 6.497, 13.614], [7.808, 3.119, 11.83], [7.057, 4.287, 8.34], [4.747, 8.945, 13.684], [2.818, 5.676, 6.201], [5.484, 4.293, 8.685], [3.711, 3.35, 15.195], [4.62, 2.615, 6.428], [8.17, 0.663, 5.758], [8.886, 5.684, 7.224], [3.587, 7.177, 11.443], [4.948, 0.504, 10.637], [7.336, 2.238, 13.043], [1.88, 10.378, 6.673], [4.49, 3.932, 12.717], [7.939, 2.258, 10.396], [1.745, 5.485, 9.845], [4.791, 5.529, 7.891], [3.518, 4.44, 14.041], [5.037, 6.432, 11.86], [1.972, 9.331, 7.907], [1.638, 6.504, 6.952], [9.364, 3.668, 11.606], [6.932, 4.526, 11.837], [5.359, 4.85, 11.672], [9.27, 1.555, 6.623], [6.573, 7.714, 5.881], [0.821, 5.705, 11.158], [0.367, 1.914, 6.346], [4.869, 4.063, 5.696], [4.164, 5.778, 14.691], [4.868, 2.918, 8.029], [9.285, 6.987, 6.341], [3.149, 9.836, 8.899], [5.296, 3.423, 17.7], [9.59, 3.572, 8.668], [6.321, 9.27, 5.408], [4.488, 10.225, 14.592], [9.541, 9.507, 8.25], [2.02, 3.92, 9.721], [3.066, 2.214, 6.108], [3.094, 6.353, 10.129], [0.346, 6.641, 5.95], [5.478, 4.799, 19.409], [10.462, 1.995, 17.975], [1.972, 2.57, 18.262], [3.662, 1.05, 22.106], [5.535, 10.186, 15.825], [8.912, 10.142, 21.627], [5.139, 9.763, 19.571], [7.161, 7.737, 23.641], [6.941, 10.445, 17.245], [7.166, 1.636, 16.162], [10.367, 3.571, 19.341], [7.026, 7.169, 17.48], [10.662, 6.298, 22.117], [3.658, 4.923, 23.591], [8.915, 3.633, 23.214], [7.182, 9.985, 19.89], [5.413, 8.884, 23.212], [3.296, 8.754, 19.747], [1.913, 7.414, 21.825], [5.411, 2.168, 21.821], [5.412, 7.416, 21.823], [3.66, 10.174, 23.574], [8.461, 5.63, 17.61], [9.107, 9.8, 19.425], [2.904, 10.177, 15.224], [7.151, 6.165, 19.986], [8.373, 8.787, 17.78], [10.683, 0.821, 19.915], [10.66, 7.736, 23.64], [3.662, 6.297, 22.118], [3.268, 10.641, 17.808], [1.866, 4.317, 19.516], [5.781, 8.713, 18.049], [3.821, 3.541, 19.766], [7.161, 6.3, 22.114], [3.975, 2.093, 18.362], [10.666, 2.483, 23.634], [3.654, 0.865, 20.064], [8.912, 8.887, 23.212], [5.434, 5.936, 17.792], [8.917, 4.892, 21.634], [1.916, 2.167, 21.815], [1.908, 10.139, 21.627], [8.756, 0.843, 18.18], [7.164, 10.179, 23.584], [10.827, 6.088, 19.959], [5.418, 10.14, 21.628], [10.667, 4.926, 23.592], [1.915, 10.271, 19.487], [3.662, 2.48, 23.641], [7.366, 3.721, 19.136], [1.993, 5.54, 18.007], [5.408, 4.89, 21.635], [5.412, 3.633, 23.216], [9.515, 3.097, 16.694], [7.163, 4.926, 23.586], [2.029, 7.273, 19.07], [7.53, 3.393, 17.015], [8.909, 5.04, 19.476], [3.496, 6.084, 20.015], [8.911, 7.416, 21.823], [10.664, 1.048, 22.108], [7.162, 2.486, 23.637], [1.912, 8.883, 23.212], [7.162, 1.051, 22.109], [3.665, 7.734, 23.643], [10.662, 10.177, 23.582], [8.914, 2.167, 21.821], [0.528, 8.76, 19.454], [5.669, 0.895, 18.459], [1.915, 3.632, 23.213], [1.912, 4.888, 21.632], [6.62, 4.141, 15.476], [6.783, 7.336, 15.611], [2.117, 8.411, 17.26], [5.147, 7.394, 14.616], [2.537, 1.866, 11.287], [1.117, 1.88, 13.794], [4.859, 4.724, 16.257], [0.201, 6.639, 16.192], [7.105, 9.977, 12.07], [4.271, 1.688, 11.95], [6.095, 2.349, 14.587], [8.203, 5.749, 13.903], [4.713, 1.104, 13.76], [2.017, 4.596, 13.404]]}, "run_times": ["melt and quench of 2 cells with the learned potential PET-MAD, 64 runs (158 atoms): 4,064 to 5,571 s each on 4 vCPUs (AMD EPYC).", "r²SCAN relaxation, 126 runs (158 atoms): 115 to 1,168 s each on 16 vCPUs (AMD EPYC, Intel Xeon).", "HSE06 single point, 4 runs (158 atoms): 514 to 966 s each on 16 vCPUs (AMD EPYC, Intel Xeon)."]}